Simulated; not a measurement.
{"formula": "C9H23N3Si", "space_group": "P-1", "property": "orbital make-up of the electronic states", "method": {"name": "r²SCAN+rVV10, with Löwdin's projections of the states", "program": "our DFT code", "known_error": "In our tests on 61 crystals, our DFT code and VASP agreed within 0.05 eV on a centre and 1 point on a share nine times in ten, but another choice of orbitals often changes a share by 10 to 60% of itself, and typically moves a centre by 0.1 eV, or by 0.3 for an early metal's d and 0.7 for a metal's p."}, "notes": ["Our DFT code projects the states on free atoms' orbitals, made orthogonal by Löwdin's method, and our own script averages over energy, so counts and shares are approximate.", "A shell's centre is the mean energy of the middle 80% of its filled states, over all its element's atoms, and its marks are the means around their 10% and 90% points. Its count includes its share of the bonds, so a formally empty shell has one too.", "What a shell has below the lowest energy that is counted, as in the 2s bands of N, O and F, is left out, so its count can be short.", "Energies are from the valence-band top, and states are counted down to −12 eV. A shell may have gaps between its marks, so its centre is a mean and needn't be a level. Weight in a distant band can pull a mark far out, and the centre too.", "The shares of the highest filled and the lowest empty state are means over any states that are degenerate with them. Those within 0.3 eV can differ, since a flatter band nearby can outweigh that state.", "The remaining notes are on the crystal's structure and ground state.", "In a crystal of molecules, the gap in r²SCAN+rVV10 was typically 35 to 45% narrower than by G₀W₀ in our tests."], "caution": "Some of these results are doubtful; see the notes after them.", "values": {"filled_shells": {"N 2p": {"electrons_per_atom": 3.4, "centre_eV": -3.77, "lower_mark_eV": -8.5, "upper_mark_eV": -0.3}, "H 1s": {"electrons_per_atom": 0.7, "centre_eV": -5.17, "lower_mark_eV": -8.8, "upper_mark_eV": -2.3}, "Si 3p": {"electrons_per_atom": 1.5, "centre_eV": -3.21, "lower_mark_eV": -6.6, "upper_mark_eV": -2.1}, "C 2p": {"electrons_per_atom": 3.2, "centre_eV": -5.15, "lower_mark_eV": -8.0, "upper_mark_eV": -2.7}}, "shares_within_0.3_eV_of_the_valence_band_top_percent": {"N 2p": 64, "H 1s": 23, "C 2p": 7, "the rest": 6}, "shares_within_0.3_eV_of_the_conduction_band_bottom_percent": {"H 1s": 41, "C 2p": 6, "N 2p": 3, "Si 3p": 2, "the rest": 48}, "shares_of_the_highest_filled_state_percent": {"N 2p": 62, "H 1s": 25, "C 2p": 6, "the rest": 6}, "shares_of_the_lowest_empty_state_percent": {"H 1s": 42, "C 2p": 4, "N 2p": 4, "Si 3p": 1, "the rest": 49}}, "structure": {"cell": {"a": 7.64, "b": 8.607, "c": 9.741, "alpha": 98.08, "beta": 111.11, "gamma": 93.84}, "sites": [["N", "2i", 0.0852, 0.4745, 0.2283], ["N", "2i", 0.1677, 0.7035, 0.1381], ["N", "2i", 0.3997, 0.6133, 0.3445], ["H", "2i", 0.0374, 0.203, 0.0232], ["H", "2i", 0.0304, 0.3101, 0.7565], ["H", "2i", 0.0169, 0.7248, 0.71], ["H", "2i", 0.1001, 0.4262, 0.9408], ["H", "2i", 0.0582, 0.9242, 0.1552], ["H", "2i", 0.1086, 0.5497, 0.6617], ["H", "2i", 0.119, 0.0682, 0.5895], ["H", "2i", 0.1878, 0.6456, 0.8521], ["H", "2i", 0.1925, 0.9014, 0.0395], ["H", "2i", 0.2046, 0.2561, 0.5706], ["H", "2i", 0.2064, 0.6049, 0.4488], ["H", "2i", 0.2413, 0.0838, 0.4682], ["H", "2i", 0.2978, 0.4228, 0.4168], ["H", "2i", 0.2891, 0.8233, 0.3614], ["H", "2i", 0.3028, 0.1074, 0.915], ["H", "2i", 0.3803, 0.463, 0.1436], ["H", "2i", 0.3712, 0.834, 0.7109], ["H", "2i", 0.3811, 0.1244, 0.2024], ["H", "2i", 0.4132, 0.3011, 0.939], ["H", "2i", 0.3943, 0.4287, 0.7478], ["H", "2i", 0.4509, 0.8468, -0.0113], ["H", "2i", 0.4931, 0.137, 0.3975], ["H", "2i", 0.4773, 0.5906, 0.6856], ["Si", "2i", 0.4597, 0.1183, 0.7345], ["C", "2i", 0.0192, 0.6126, 0.1656], ["C", "2i", 0.0648, 0.6155, 0.7474], ["C", "2i", 0.0918, 0.8386, 0.075], ["C", "2i", 0.2367, 0.1351, 0.5759], ["C", "2i", 0.2476, 0.5262, 0.3682], ["C", "2i", 0.3346, 0.7513, 0.2789], ["C", "2i", 0.4297, 0.1762, 0.9167], ["C", "2i", 0.4803, 0.5091, 0.2578], ["C", "2i", 0.4955, 0.9044, 0.71]], "relaxed_in": "r²SCAN+rVV10", "starting_structure": "a measured one from the Crystallography Open Database"}, "ground_state": {"method": "r²SCAN+rVV10", "program": "our DFT code", "energy_above_hull_meV_per_atom": 179, "magnetic_order": "none"}, "notes_on_the_results": {"notes": ["The rest of the states lies in shells that aren't named, such as most elements' outer s, or in no orbital, as between the atoms. At the conduction-band bottom it is so large that the named shells are a poor description.", "The remaining notes are on the crystal's structure and ground state.", "Its volume ends 8% smaller than in the measured structure from which it began. The calculation leaves out thermal and zero-point expansion."]}, "run_times": {"this_property": ["Our DFT code, r²SCAN+rVV10 single point with density of states (72 atoms, 36 k-points, 392-point k-mesh for the density of states): 2.1 min on 16 vCPUs (AMD EPYC)."]}}